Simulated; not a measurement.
{"property": "core-level binding energies and their shifts (XPS)", "molecule": "RuCp2", "molecule_name": "bis(cyclopentadienyl)ruthenium", "structure_from": "One conformer of a single free molecule, which r²SCAN+rVV10 in our DFT code relaxed from the learned potential OrbMol's. Some such vapours are largely dimers, and some of these compounds may never have been made.", "series": ["Core levels of compounds of Ru, as free molecules, changing the ligands", "Core levels of the compounds MCp2, as free molecules, changing the central atom M"], "definition": "A binding energy is the energy that takes one electron out of that atom's core shell, with the other electrons relaxed and the nuclei held, as in the main line of an X-ray photoelectron spectrum (XPS). It counts from the vacuum level. A shift is this line less the other, so that a positive one is a higher binding energy. Its initial-state part is the change in the depth of the shell's Kohn–Sham level without a hole, and its final-state part is the rest, which is negative where the hole is better screened. Satellites, multiplets and vibrations are left out.", "method": "Plane-wave PAW DFT in VASP 6.6.1, in r²SCAN, HSE06, RPBE and PBEsol, all on that one structure, with a cutoff of 450 eV, real-space projectors, Gaussian smearing of 0.05 eV and a cube 16 Å wide, with the Coulomb kernel cut off. The PAW files are Ru, C and H. Each energy is the difference of two self-consistent total energies, with and without the hole (ΔSCF). The hole is spherical and has no spin, and the rest of the core is frozen. The runs have no spin. The electron leaves the molecule. With a hole the bands' fillings are held, with few or no empty bands, so VASP's warnings of too few bands and of their order are expected. The energy is minimised until a step gains under 3 meV, or for at most 40 steps (twice, if those still gain over 30), in PBEsol from the ground state's orbitals, and then in each other functional from the last one's. That aims at the state which grows out of the ground state, though where the hole pulls an empty level down, electrons can drift into it. Charges are Bader's, from critic2, and count the hole's own. They're only a rough guide to a shift, since a hole makes its atom's basin swell, and the border between two atoms of one element moves easily.", "scale": "The calculation gives only differences, so each functional is made to match one measured line of each element, which no shift depends on: Ru 3d5/2 at 280 eV from the Fermi level in ruthenium (as given by the X-Ray Data Booklet), with HSE06 made to match r²SCAN on RuCp2 gas instead; C 1s at 290.84 eV in CH4 gas (as given by Wang and Chong, 2025). ", "known_errors": "Our lab check was on free molecules. r²SCAN missed 90 measured shifts between two gases or two atoms of one by 0.14 eV on average, or 7% of their mean size (HSE06 by 0.16 eV, RPBE by 0.21 eV and PBEsol by 0.17 eV), and by 0.8 at most, and had the right sign in 86 of the 86 of 0.2 eV or more. That met our own marks. It didn't cover all of this molecule's elements. A transition metal's own line in a compound is less sure: r²SCAN missed 6 measured shifts of Ti, Cr, Fe and Co between gases by 0.45 eV on average, or 18% (HSE06 by 0.30 eV). The scale of Ru is set in a metallic crystal, and carries over to other materials less well. On such scales r²SCAN's binding energies of gases were off from measurements by -0.1 to +0.1 eV for Sn, -1.2 to -0.3 eV for Ti, -1.1 to -0.3 eV for Cr, +0.3 to +0.4 eV for Fe and +0.2 to +0.9 eV for Co (at most 0.3%), and no other element was tested. A distance between such a line and another element's has that error too, and shifts between like compounds should be surer. On the molecules by which we chose the PAW files, r²SCAN's shifts differed on average from those of all-electron PySCF, whose whole core relaxes, by 0.34 eV for Ru (5%; 3 molecules; 0.07 eV in the final-state part alone) and 0.05 eV for C (1%; 10 molecules; 0.03 eV in the final-state part alone). A line also depends on its structure: bonds 0.02 Å shorter moved one molecule's Hf 4f by 0.22 eV.", "second_code": "PySCF repeated the shifts on the same structures, also with a spherical hole that has no spin, but always in the line's own shell, and with the whole core relaxed. Its r²SCAN has all electrons, scalar relativity (X2C), and Dyall's triple-zeta basis, with its core functions on the hole's atom. That missed 84 of our check's measured shifts by 0.14 eV on average, or 7%, where VASP's r²SCAN missed them by 0.13.", "lines": [{"line": "Ru 3d5/2", "atom": "Ru1", "which_is": "Ru bonded to 10 C", "atoms_like_it_with_itself": 1, "bond_lengths_ang": {"C": "2.18 to 2.18"}, "binding_energy_eV": {"r²SCAN": 285.77, "HSE06": 285.77, "RPBE": 285.66, "PBEsol": 285.72}, "in_r²SCAN": {"bader_charge_without_and_with_the_hole_e": [0.59, 0.38]}}, {"line": "C 1s", "atom": "C2", "which_is": "C bonded to H, 2 C and Ru", "atoms_like_it_with_itself": 10, "bond_lengths_ang": {"H": [1.08], "C": [1.43, 1.43], "Ru": [2.18]}, "binding_energy_eV": {"r²SCAN": 290.08, "HSE06": 290.17, "RPBE": 290.02, "PBEsol": 290.22}, "shifts": [{"from": "free CH4's C bonded to 4 H", "eV": {"r²SCAN": -0.76, "HSE06": -0.67, "RPBE": -0.82, "PBEsol": -0.62}, "initial-state_part_in_r²SCAN_eV": 0.9, "final-state_part_in_r²SCAN_eV": -1.66}], "that_shift_in_PySCF": {"eV": {"r²SCAN": -0.77}}, "in_r²SCAN": {"bader_charge_without_and_with_the_hole_e": [-0.07, -1.21]}}], "agreement_of_the_functionals": {"shifts_whose_sign_they_agree_on": 1, "shifts_whose_sign_they_disagree_on": 0, "their_mean_span": "0.20 eV, or 26% of the shifts' mean size"}, "structure": {"about": "In Å. The atoms with lines are numbered.", "atoms": ["Ru1 0.00 0.00 0.00", "C2 0.79 -1.71 1.08", "C -0.79 -0.02 -2.03", "C 0.64 0.02 -2.08", "C 1.07 1.23 -1.45", "C -0.10 1.93 -1.01", "C -1.24 1.16 -1.36", "H -1.41 -0.81 -2.43", "H 1.28 -0.73 -2.53", "H 2.09 1.55 -1.33", "H -0.11 2.88 -0.49", "H -2.27 1.42 -1.17", "C -0.63 -1.74 1.15", "C -1.07 -0.55 1.82", "C 0.09 0.21 2.17", "C 1.24 -0.51 1.71", "H 1.42 -2.47 0.64", "H -1.27 -2.52 0.76", "H -2.09 -0.28 2.03", "H 0.10 1.15 2.69", "H 2.27 -0.20 1.83"]}, "run_times": ["a molecule's ground state and core hole in PySCF, in r²SCAN, 2 runs (21 atoms): 351 to 387 s each on 16 vCPUs (AMD EPYC)."]}